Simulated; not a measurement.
{"property": "adsorption energy", "adsorbate": "WF6", "adsorbate_name": "tungsten hexafluoride", "adsorbate_formula": "F6W", "surface": "dried amorphous SiO₂, with strained, exposed Si and 1.4 free OH per nm²", "series": ["Adsorption of compounds of W on dried amorphous SiO₂, with strained, exposed Si and 1.4 free OH per nm², changing the ligands", "Adsorption of WF6 on amorphous SiO₂, changing how the surface is ended"], "definition": "The energy of the slab with one adsorbate, less those of the relaxed clean slab and the free adsorbate, so that a negative one means binding. It has no zero-point, thermal or spin–orbit term.", "method": "Plane-wave PAW DFT, with a dipole correction and Gaussian smearing of 0.01 eV, extrapolated to none. r²SCAN+rVV10 relaxed the slabs at a cutoff of 570 eV with the Γ point. rev-vdW-DF2, RPBE-D3, HSE06-D3 and ωB97M-V are self-consistent single points on those structures, at 510 eV (570 for ωB97M-V). D3 is the dftd3 library's, with zero damping for RPBE and Becke–Johnson damping for HSE06. The free adsorbate is in a box, at Γ. The DFT code's cutoffs are the middle of a smooth edge, and its single points have its search for lower electronic states. The slab's runs have no spin, and that with the adsorbate was tested for a magnetic state.", "slab": "The slab was cut from a glass that the learned potential PET-MAD-S 1.6 quenched from the melt, and that r²SCAN+rVV10 relaxed to zero stress. Its lower part is held, and the cut bonds there are capped with H or OH. That potential chose which silanols to condense, and annealed the top, and r²SCAN+rVV10 then chose among several forms. Its cell has 58 O, 29 Si and 8 H, and one adsorbate on one side, which is 0.69 per nm².", "search": "The learned potential PET-MAD with D3 and another learned potential proposed poses from 240 starts and 48 further moves. DFT took a few steps in 13 trials, and went on to relax 5. The search was for the whole molecule, and didn't look for its reactions, whose products may lie much lower. Starts were put in contact, so a barrier may lie between the gas and a structure here.", "known_errors": "Against 14 measured energies of small molecules on hydroxylated silica, r²SCAN+rVV10 failed our check. It missed them by 0.51 eV on average (95% of their mean), mostly binding too strongly, and changes between like cases by 0.30 eV (326%). The other methods' errors in the energies were 83% in rev-vdW-DF2, 78% in RPBE-D3, 101% in HSE06-D3 and 93% in ωB97M-V. All but one of those cases set a powder against the best site of a small patch of glass, which has deep hollows and strained Si. They leave out additions across a Si–O bond, by a rule made after the first results. On quartz, the one crystal, r²SCAN+rVV10's error was 5%. None of those adsorbates had F or W. In 76 adsorptions of molecules on silicon and, less often, its oxide and nitride, mostly weak ones, the mean differences from our values corrected to CCSD(T) were 8% (0.05 eV) for r²SCAN+rVV10, 10% for rev-vdW-DF2, 12% for ωB97M-V, 15% for RPBE-D3 and 17% for HSE06-D3. In 70 random cases, two searches that were at least as thorough as this one differed by over 0.05 eV in five (by up to 1.2 eV, or about 50%), and in a sixth only one of them found a minimum with the molecule whole. So a lower structure is missed in a few per cent or more. In 25 cases, 1.3 to 2 times the area moved the energy by 0.02 eV on average (1%), and 0.19 at most. In 27 cases on nine crystalline faces, a slab half as thick again moved it by 0.01 eV on average (1%) and 0.08 at most, but on rutile TiO₂(110) the thickness moved it by up to 0.3 eV (12%). ", "notes": ["This is one patch of 1.5 nm² of one glass, whose sites differ from each other and from other patches'. It has strained small rings, and hollows about 5 Å deep. Its two silanols are a vicinal pair, with no hydrogen bond. One top Si is strongly flattened, and may be unusually reactive.", "The energies here count from a higher, metastable form."], "adsorption_energy_eV": {"r²SCAN+rVV10": -0.53, "rev-vdW-DF2": -0.36, "RPBE-D3": -0.44, "HSE06-D3": -0.57, "ωB97M-V": -0.51}, "lower_product_from_another_start": {"about": "So in r²SCAN+rVV10 the whole adsorbate is at best metastable. The barrier to this wasn't calculated and may be high, and other products may lie lower.", "binding": "It is split into F5W (bonded to the surface's O) and F (bonded to the surface's Si). Within the adsorbate 1 W–F bond opened. Within the slab 1 Si–O bond opened."}, "log10_of_the_desorption_rate_per_s": {"about": "Only an estimate, which takes the binding energy for the barrier. Its prefactor of 1e16 per second is assumed, and could be off by two or three powers of ten. Each 0.1 eV of error in the energy is about another, and r²SCAN+rVV10 mostly binds too strongly, so the true rate is probably higher, and may lie outside the range. A reaction may come first.", "150 °C": {"r²SCAN+rVV10": 10, "range_over_the_functionals": [9, 12]}, "300 °C": {"r²SCAN+rVV10": 11, "range_over_the_functionals": [11, 13]}}, "in_r²SCAN+rVV10": {"geometry": {"about": "A bond here is a distance within 0.4 Å of the sum of two covalent radii, or 0.3 Å with H.", "binding": "No atom of it is within bonding distance of the surface, and it has no ordinary hydrogen bond.", "pair_that_comes_nearest_to_a_bond_ang": {"adsorbate W to surface O": 3.57}, "height_of_its_lowest_F_over_the_outermost_O_ang": -1.69, "its_most_changed_bonds_free_and_adsorbed_ang": {"W–F": [[1.838, 1.846], [1.838, 1.834], [1.838, 1.84], [1.838, 1.84]]}, "largest_move_in_the_slab_but_for_H_ang": {"O": 0.05}, "shortest_distance_to_its_periodic_images_ang": 8.5}, "parts_of_the_energy_eV": {"straining_the_slab": 0.01, "straining_the_adsorbate": 0.01, "joining_the_two_in_those_shapes": -0.55}, "rVV10's_term_within_the_whole_eV": -0.35, "bader_charges_e": {"net_on_the_adsorbate's_atoms": -0.04}, "dipole_of_the_free_adsorbate_debye": 0.0, "shift_of_the_vacuum_level_on_adsorption_eV": 0.01, "other_relaxed_structures": [{"binding": "No atom of it is within bonding distance of the surface. It accepts 1 hydrogen bond.", "energy_from_the_same_zero_eV": -0.42}], "structure": {"about": "In Å, from the slab's nearest atom, with z along the outward normal.", "cell_ang": [[12.048, 0.0, 0.0], [-0.184, 12.041, 0.0], [0.0, 0.0, 31.0]], "adsorbate": ["W 3.63 -1.10 -0.30", "F 2.86 -0.88 1.35", "F 4.39 -1.30 -1.96", "F 3.39 0.68 -0.65", "F 1.97 -1.51 -0.99", "F 5.28 -0.74 0.43", "F 3.87 -2.89 0.05"], "nearest_atoms_of_the_slab": ["H 0.00 0.00 0.00", "O 6.66 -2.85 -1.02", "O 2.47 -2.47 -3.80", "O 2.17 0.22 -3.35", "O 0.45 0.84 -0.10", "O 2.33 2.91 -2.34", "O 5.43 -5.29 -1.15", "O 8.25 -0.24 -0.74", "Si 1.75 -1.08 -4.26", "Si 7.93 -1.76 -1.25", "O 7.60 -1.44 -2.81", "Si 1.59 1.76 -3.25", "O 3.40 -4.80 -2.76", "Si 6.66 -4.34 -1.73", "O 0.14 -1.24 -4.14", "Si 4.18 -6.01 -1.99", "O 7.59 2.20 -0.43", "Si -0.26 1.95 -1.06", "Si 2.42 -4.11 -3.85"]}}, "orbital_levels_from_the_vacuum_eV": {"about": "A thin slab's edges differ from a thick crystal's, and may be those of either face. An empty level within 1.2 eV of the vacuum is left out.", "r²SCAN+rVV10": {"clean_slab_over_the_whole_zone": {"highest_filled": -8.0, "lowest_empty": -2.19}, "free_adsorbate": {"highest_filled": -11.17, "lowest_empty": -5.23}, "with_the_adsorbate_on_the_mesh": {"highest_filled": -8.03, "lowest_empty": -5.22, "shares_of_those_on_the_adsorbate": [0.0, 0.99]}}, "HSE06": {"clean_slab_over_the_whole_zone": {"highest_filled": -8.93, "lowest_empty": -2.01}, "free_adsorbate": {"highest_filled": -12.37, "lowest_empty": -4.98}, "with_the_adsorbate_on_the_mesh": {"highest_filled": -8.95, "lowest_empty": -4.94, "shares_of_those_on_the_adsorbate": [0.0, 0.99]}}}, "runs_below": "They are those on the slab with its adsorbate, and any that ran out of memory. The references' had like inputs, and are left out with their warnings. The first steps were stopped after six on purpose, which the DFT code can call a failure.", "run_times": ["relaxations with a learned potential, and not DFT (102 atoms): 46 s on one shared H100.", "search for poses with the learned potential PET-MAD-S 1.6.0 and D3 (102 atoms): 1,261 s on 16 vCPUs (AMD EPYC).", "r²SCAN+rVV10 first steps from several poses in the DFT code, 4 runs (102 atoms): 187 to 397 s each on 8 vCPUs (AMD EPYC).", "r²SCAN+rVV10 relaxation, 5 runs (102 atoms): 43 to 242 s each on 8 vCPUs (AMD EPYC).", "r²SCAN+rVV10 single point, 4 runs (102 atoms): 137 to 203 s each on 8 vCPUs (AMD EPYC).", "rev-vdW-DF2 and RPBE single points, 2 runs (102 atoms): 43 to 66 s each on 8 vCPUs (AMD EPYC).", "HSE06 single point, 2 runs (102 atoms): 16 to 20 s each on one H200.", "ωB97M-V single point, 2 runs (102 atoms): 18 s each on one H200."]}